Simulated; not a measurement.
{"formula": "C7H14O6P2", "space_group": "C2/c", "property": "refractive index and optical absorption", "method": {"name": "r²SCAN+rVV10 by independent particles, moved to HSE06's gap, without excitons, local fields, phonons or spin–orbit coupling", "program": "dft", "known_error": "In our tests on three crystals of molecules or rare-gas atoms the refractive index was 6 to 9% too high, partly because their relaxed cells are denser than the measured ones."}, "notes": ["The onsets rest on HSE06's gap, which is too narrow in such crystals, and leave out excitons, which lower a real edge and so take back much of that error, or reverse it. In our two tests, that gap lay 0.3 and 0.4 eV above the measured edge of absorption.", "The remaining notes are on the crystal's structure and ground state.", "In a crystal of molecules, the gap in r²SCAN+rVV10 was typically 35 to 45% narrower than by G₀W₀ in our tests."], "structure": {"cell": {"a": 15.922, "b": 5.515, "c": 11.987, "beta": 95.11}, "sites": [["C", "4e", 0, 0.1615, 0.25], ["C", "8f", 0.0271, 0.3165, 0.3528], ["C", "8f", 0.0731, -0.0017, 0.2233], ["C", "8f", 0.205, 0.4568, 0.6042], ["H", "8f", 0.0497, 0.1991, 0.4228], ["H", "8f", 0.0531, 0.123, 0.6539], ["H", "8f", 0.0762, 0.4463, 0.3367], ["H", "8f", 0.0964, 0.1073, 0.7965], ["H", "8f", 0.186, 0.3064, 0.5482], ["H", "8f", 0.2128, 0.3905, 0.6901], ["H", "8f", 0.2355, 0.0317, 0.9191], ["P", "8f", 0.1256, 0.3181, 0.0884], ["O", "8f", 0.0431, 0.4607, 0.1163], ["O", "8f", 0.1172, 0.1869, 0.9804], ["O", "8f", 0.1442, 0.1436, 0.194]], "relaxed_in": "r²SCAN+rVV10", "starting_structure": "a measured one from the Crystallography Open Database"}, "values": {"refractive_index_at_long_wavelengths": 1.56, "electronic_permittivity": 2.44, "refractive_index_at_589_nm": 1.57, "refractive_index_at_589_nm_by_polarisation": {"at 41° from c": 1.56, "along b": 1.57, "at 36° from a": 1.59}, "birefringence_at_long_wavelengths": 0.03, "birefringence_at_589_nm": 0.031, "abbe_number": 77, "onset_of_direct_absorption_at_1_per_μm_eV": 7.7, "onset_above_band_gap_eV": 0.21, "onset_of_direct_absorption_at_10_per_μm_eV": 8.6, "direct_absorption_at_589_nm_per_μm": 0, "efficiency_of_an_ideal_solar_cell_0.5_μm_thick_by_direct_absorption_percent": 0.0}, "ground_state": {"method": "r²SCAN+rVV10", "program": "dft", "energy_above_hull_meV_per_atom": 144, "magnetic_order": "none"}, "notes_on_the_results": {"notes": ["Every transition is moved up by 1.27 eV, which makes the least direct gap 7.50 eV, as in HSE06. That is also its band gap, to within 0.02 eV.", "The transition across r²SCAN+rVV10's least direct gap, at Γ, is forbidden or nearly so: its Kane energy 2|p|²/m is under 0.01 eV. The first transition at that point whose mean Kane energy is 1 eV or more lies 1.88 eV higher.", "Some polarisation reaches 1 per μm at 7.65 eV, and at 7.82 eV all of them do, a spread of 0.17 eV. The first polarisation lies along c and the last at 10° from a, 77° apart.", "Up to 15 eV, the mean ε₂, smoothed by 0.1 eV, has a peak of 3.8 at 13.6 eV."]}, "run_times": {"this_property": ["HSE06 single point with band energies (58 atoms, 12 k-points, bands at 4 k-points): 15 s on 16 vCPUs (AMD EPYC).", "r²SCAN+rVV10 single point with independent-particle optics (58 atoms, 30 k-points, 228 bands, k·p interpolation between the k-points): 79 s on 16 vCPUs (Intel Xeon).", "r²SCAN+rVV10 single point with independent-particle optics (58 atoms, 30 k-points, 1 k-point for the optics, 98 empty bands): 50 s on 16 vCPUs (Intel Xeon).", "Together these used 38 vCPU-minutes."]}}